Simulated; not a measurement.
{"formula": "Ba2TiS4", "space_group": "I4/mmm", "property": "orbital make-up of the electronic states", "method": {"name": "r²SCAN+rVV10, with Löwdin's projections of the states", "program": "our DFT code", "known_error": "In our tests on 61 crystals, our DFT code and VASP agreed within 0.05 eV on a centre and 1 point on a share nine times in ten, but another choice of orbitals often changes a share by 10 to 60% of itself, and typically moves a centre by 0.1 eV, or by 0.3 for an early metal's d and 0.7 for a metal's p."}, "notes": ["Our DFT code projects the states on free atoms' orbitals, made orthogonal by Löwdin's method, and our own script averages over energy, so counts and shares are approximate.", "A shell's centre is the mean energy of the middle 80% of its filled states, over all its element's atoms, and its marks are the means around their 10% and 90% points. Its count includes its share of the bonds, so a formally empty shell has one too.", "Energies are from the valence-band top, and states are counted down to −17 eV. A shell may have gaps between its marks, so its centre is a mean and needn't be a level. Weight in a distant band can pull a mark far out, and the centre too.", "The shares of the highest filled and the lowest empty state are means over any states that are degenerate with them. Those within 0.3 eV can differ, since a flatter band nearby can outweigh that state.", "The rest of the states lies in shells that aren't named, such as most elements' outer s, or in no orbital, as between the atoms. Most metals' empty p shells aren't projected on, so their neighbours' counts and shares take in part of that weight.", "The empty d shell of Ba is projected on for the shares, and not for the counts.", "The d shell of Ba is wide enough to take in part of the neighbours' states, so its weight in the filled states can be too high.", "These states are calculated without spin–orbit coupling, which would split Ba 5p."], "caution": "The crystal's structure or ground state is in some doubt; see the notes after the results.", "structure": {"cell": {"a": 4.749, "c": 15.67}, "sites": [["Ba", "4e", 0, 0, 0.3576], ["Ti", "2a", 0, 0, 0], ["S", "4c", 0, 0.5, 0], ["S", "4e", 0, 0, 0.1591]], "relaxed_in": "r²SCAN+rVV10", "starting_structure": "a calculated one from the Alexandria database"}, "values": {"filled_shells": {"Ba 5p": {"electrons_per_atom": 6.0, "centre_eV": -12.12, "lower_mark_eV": -12.9, "upper_mark_eV": -11.1}, "Ti 3d": {"electrons_per_atom": 2.6, "centre_eV": null, "lower_mark_eV": null, "upper_mark_eV": -1.5}, "S 3p": {"electrons_per_atom": 5.1, "centre_eV": -2.06, "lower_mark_eV": -4.0, "upper_mark_eV": -0.5}}, "shares_within_0.3_eV_of_the_valence_band_top_percent": {"S 3p": 92, "Ba 5d": 4, "Ti 3d": 1, "the rest": 3}, "shares_within_0.3_eV_of_the_conduction_band_bottom_percent": {"Ti 3d": 82, "S 3p": 11, "Ba 5d": 4, "the rest": 3}, "shares_of_the_highest_filled_state_percent": {"S 3p": 95, "Ba 5d": 4, "the rest": 1}, "shares_of_the_lowest_empty_state_percent": {"Ti 3d": 93, "Ba 5d": 4, "the rest": 4}}, "ground_state": {"method": "r²SCAN+rVV10", "program": "our DFT code", "energy_above_hull_meV_per_atom": 18, "magnetic_order": "none"}, "notes_on_the_results": {"notes": ["Part of Ti 3d lies far down, among the s bands, which pull its lower mark down to −7.9 eV, and can pull its centre too, which comes out at −3.04 eV, so neither is given as a value.", "The highest energy at which Ba 5p holds most of the states is −11.40 eV, with no empty range between that and the next filled states.", "The remaining notes are on the crystal's structure and ground state.", "The crystal lies 18 meV per atom above another structure of this formula, a measured one (COD 1530516) in space group Pnma.", "In r²SCAN+rVV10, a gap as narrow as this crystal's is often half the real one, or less."]}, "run_times": {"this_property": ["Our DFT code, r²SCAN+rVV10 single point with density of states, 2 runs (7 atoms, 7×7×7 k-mesh, 12×12×12 k-mesh for the density of states): 11 to 13 s each on 16 vCPUs (AMD EPYC).", "Of these, the runs added for the analysis of the shells (methods run: r²SCAN+rVV10) used 2.9 vCPU-minutes.", "Of these, the runs added for the analysis of the band edges (methods run: r²SCAN+rVV10) used 3.5 vCPU-minutes.", "A calculation may also rest on runs that weren't added for it."]}}